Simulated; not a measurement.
{"formula": "TaCoAl", "space_group": "P-62m", "property": "a calculation that gave no result", "of": {"calculation": "magnetocrystalline anisotropy", "settings": {"functional": "r2SCAN", "self-consistent": false}}, "method": {"name": "magnetocrystalline anisotropy, for the crystal as relaxed in r²SCAN", "program": "dft"}, "notes": ["The remaining notes are on the crystal's structure and ground state.", "r²SCAN puts the magnetic metals Cr, Fe and Co too low in energy beside many of their compounds, so one that has been made can seem unstable, most of all where that element is among its competing phases.", "r²SCAN can give a metal moments that are too large, or that the real one lacks, and can choose the wrong order."], "structure": {"cell": {"a": 6.939, "c": 3.054}, "sites": [["Ta", "3f", 0.3908, 0, 0], ["Co", "1a", 0, 0, 0], ["Co", "2d", "1/3", "2/3", 0.5], ["Al", "3g", 0.7321, 0, 0.5]], "relaxed_in": "r²SCAN", "starting_structure": "a calculated one from the Alexandria database"}, "ground_state": {"method": "r²SCAN", "program": "dft", "energy_above_hull_meV_per_atom": 109, "magnetic_order": "ferromagnetic"}, "notes_on_the_results": {"notes": ["The anisotropy is not settled, since the spins' response to spin–orbit coupling comes out unstable. An unstable response may be the method's fault, or the calculated collinear order may be no minimum."]}, "run_times": {"this_calculation": ["r²SCAN single point with force-theorem magnetic anisotropy, stopped by an error, 3 runs (9 atoms, 324 k-points, spin-polarised): 43 to 49 s each on 16 vCPUs (AMD EPYC), summing to 2.3 min."]}}